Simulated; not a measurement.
{"conductor": "Al3Sc (L12)", "boundary": "Σ5 (310)[001] symmetric tilt boundary", "disorientation_deg": 36.9, "guest": "Si in place of Al", "series": ["The resistance that guests add to the Σ5 (310)[001] symmetric tilt boundary of Al3Sc (L12)", "The resistance that Si adds to conductors' grain boundaries"], "method": "Landauer transmission at zero bias between two semi-infinite perfect crystals, from plane-wave PAW DFT in our DFT code, in r²SCAN, PBEsol and LAK (the meta-GGA of Lebeda, Aschebrock and Kümmel), all on one structure. The junction's potential comes from a slab of 156 atoms, with about 15 Å or more of each crystal, k-points that span 38 Å or more, a Gaussian smearing of 0.1 eV and no search for lower electronic states. Each crystal's potential comes from a bulk run of its own. The plane waves fade out smoothly around 330 eV in r²SCAN, 300 eV in PBEsol and 570 eV in LAK. The conductance per area, G, is averaged over the electrons' energies at 300 K, with the atoms at rest, and is summed over 618 inequivalent k-points in r²SCAN, which the program refined. With G₁ and G₂ the perfect crystals' ballistic conductances, the specific resistance is 1/G − (1/G₁ + 1/G₂)/2, a formula that takes the arriving electrons' directions to be randomised. 1 fΩ m² is 10⁻¹⁵ Ω m². Those sizes and methods are of the cell with 1.89 guests per nm². The clean boundary has the same cutoffs, in its own repeat.", "structure_found_by": "The clean boundary is flat, ordered and at 0 K. 14,203 trials on interatomic potentials, ranked by the learned potential PET-MAD, proposed its forms, at the crystal's own composition. r²SCAN relaxed the best in a periodic bicrystal, whose boundaries are about 15 Å apart, and this is the lowest that ended soundly, or the simplest that ties with it. It was then set between two perfect crystals at r²SCAN's lattice, which were held at the offset of that bicrystal's grains, and r²SCAN relaxed the 21 Å between them again, in a slab with about 7 Å or more of each. At 0.95 guests per nm², a learned potential proposed the guest's sites, r²SCAN relaxed 7 of them, and the lowest sound one was taken. Each denser cell starts from that site in a smaller repeat, with no new search, so it needn't be the lowest form at its coverage, and whether it would form wasn't calculated. Every cell was relaxed as a bicrystal with guests at one of its two boundaries, whose grains could part and slide, and then between perfect crystals as the clean one was. The guests are an ordered array, and not a random one. The dilute guest had no moment over 0.1 μB, so no cell has spin.", "tests": "On 15 ordered grain boundaries in 11 conductors, 25 Å of each crystal in the slab changed the resistance by at most 0.5%. Relaxing a region about 10 Å thicker around each of those boundaries changed its resistance by at most 2%. As a second code, SIESTA with TBtrans repeated 200 of our smaller ordered boundaries in PBEsol, on the same structures and by the same formula. Of those, 95 had a guest, and 183 were drawn at random. It gave no result on 2 more. Our DFT code's whole resistance differed from SIESTA's by a median 1.3%, and by at most 20%. In seven null tests, in which the guest was the host's own atom in a shaken supercell, the resistance came within 1.5% of the clean boundary's, and our margin for a real change is twice that. Without the refined run, what the guests add in the main method moved by a median 0.2% of the clean boundary's resistance, and by at most 3%, in 51 cells of 19 cases. A null test at copper's coherent twin was then 3.6% off, so without that run the margin is 7% at a boundary that reflects under a tenth.", "lab_check": "We found no usable measurement of what a known amount of an impurity adds to a boundary's resistance. On elemental metals' clean boundaries this method missed its lab check, as in earlier studies, since real polycrystals resisted up to several times as much.", "the_dilute_site": {"about": "In r²SCAN, PBEsol and RPBE, on r²SCAN's structures, scaled to each method's lattice, at a fixed length and at 0 K. A negative energy favours the boundary over the guest's lowest such site in the bulk. In 20 tests, twice the area moved such an energy by about 0.04 eV on average (3 to 6% of the mean size), and by 0.2 eV at most. The lab check above isn't of these energies.", "sort": "in place of Al", "distance_from_the_boundary's_plane_A": 1.92, "segregation_energy_eV": {"r²SCAN": -0.55, "PBEsol": -0.49, "RPBE": -0.5}}, "by_coverage": [{"guests_per_nm2": 0.95, "guests'_spacing_along_their_rows_and_between_those_A": [8.2, 12.9], "doubts": ["Some of these results are doubtful; see the notes after them."], "results": {"r²SCAN": {"specific_resistance_fOhm_m2": 1.79, "conductance_per_fOhm_m2": 0.2844, "perfect_crystal's_ballistic_conductance_per_fOhm_m2": 0.579, "percent_of_channels_reflected": 50.9, "program's_estimate_of_the_k_sum's_error_in_the_conductance_percent": 0.7}, "PBEsol": {"specific_resistance_fOhm_m2": 1.75, "conductance_per_fOhm_m2": 0.2879, "perfect_crystal's_ballistic_conductance_per_fOhm_m2": 0.581, "percent_of_channels_reflected": 50.5, "program's_estimate_of_the_k_sum's_error_in_the_conductance_percent": 0.7}, "LAK": {"specific_resistance_fOhm_m2": 1.81, "conductance_per_fOhm_m2": 0.2826, "perfect_crystal's_ballistic_conductance_per_fOhm_m2": 0.578, "percent_of_channels_reflected": 51.1, "program's_estimate_of_the_k_sum's_error_in_the_conductance_percent": 0.7}}, "clean_boundary's_specific_resistance_fOhm_m2": {"r²SCAN": 1.79, "PBEsol": 1.76, "LAK": 1.81}, "added_resistance_fOhm_m2": {"r²SCAN": 0.0, "PBEsol": 0.0, "LAK": 0.0}, "added_as_percent_of_the_clean": {"r²SCAN": 0, "PBEsol": 0, "LAK": 0}, "agreement": "The change is within our margin of 3% in every method.", "in_r²SCAN": {"guest's_neighbours_within_1.25_times_its_shortest_bonds_A": {"Al": [2.48, 2.66, 2.68, 2.68, 2.7], "Sc": [2.81, 2.81, 2.86, 2.86]}, "widening_over_the_clean_boundary_A": -0.03, "grains'_slide_from_the_start_A": 0.03, "largest_change_in_a_distance_under_3.5_A_from_the_start_A": 0.02, "guest's_Bader_charge_e": "left out, as the program doubted its basins"}, "notes_on_the_results": {"doubts": ["In r²SCAN and PBEsol and LAK this cell or the clean one lacks the second, refined self-consistent run, so their difference is less sure."]}}, {"guests_per_nm2": 1.89, "guests'_spacing_along_their_rows_and_between_those_A": [4.1, 12.9], "doubts": ["Some of these results are doubtful; see the notes after them."], "results": {"r²SCAN": {"specific_resistance_fOhm_m2": 1.77, "conductance_per_fOhm_m2": 0.2861, "perfect_crystal's_ballistic_conductance_per_fOhm_m2": 0.578, "percent_of_channels_reflected": 50.5, "program's_estimate_of_the_k_sum's_error_in_the_conductance_percent": 0.6}, "PBEsol": {"specific_resistance_fOhm_m2": 1.72, "conductance_per_fOhm_m2": 0.2907, "perfect_crystal's_ballistic_conductance_per_fOhm_m2": 0.581, "percent_of_channels_reflected": 50.0, "program's_estimate_of_the_k_sum's_error_in_the_conductance_percent": 0.7}, "LAK": {"specific_resistance_fOhm_m2": 1.79, "conductance_per_fOhm_m2": 0.2838, "perfect_crystal's_ballistic_conductance_per_fOhm_m2": 0.577, "percent_of_channels_reflected": 50.8, "program's_estimate_of_the_k_sum's_error_in_the_conductance_percent": 0.6}}, "clean_boundary's_specific_resistance_fOhm_m2": {"r²SCAN": 1.79, "PBEsol": 1.76, "LAK": 1.81}, "added_resistance_fOhm_m2": {"r²SCAN": -0.02, "PBEsol": -0.04, "LAK": -0.02}, "added_as_percent_of_the_clean": {"r²SCAN": -1, "PBEsol": -2, "LAK": -1}, "agreement": "The change is within our margin of 3% in every method.", "in_r²SCAN": {"guest's_neighbours_within_1.25_times_its_shortest_bonds_A": {"Al": [2.47, 2.65, 2.68, 2.7, 2.7], "Sc": [2.81, 2.81, 2.86, 2.86]}, "widening_over_the_clean_boundary_A": -0.05, "grains'_slide_from_the_start_A": 0.06, "largest_change_in_a_distance_under_3.5_A_from_the_start_A": 0.07, "guest's_Bader_charge_e": "left out, as the program doubted its basins"}, "notes_on_the_results": {"doubts": ["In r²SCAN and PBEsol and LAK this cell or the clean one lacks the second, refined self-consistent run, so their difference is less sure."]}}], "the_boundary": {"about": "In r²SCAN, for the clean boundary in the periodic bicrystal. A bond joins unlike atoms within 3.61 Å. An atom is disturbed if its neighbours lie, as a root mean square, over a tenth of the shortest bond from their places in either grain.", "lattice_constants_A": [4.087, 4.087, 4.087], "energy_J_m2": 0.948, "excess_volume_A3_per_A2": 0.36, "repeat's_area_A2": 52.8, "the_boundary's_plane_is": "no mirror or glide plane", "disturbed_atoms_per_nm2": 36.0, "net_bonds_missing_per_nm2": 7.6, "shortest_distances_A": {"bicrystal": {"Al–Al": 2.54, "Al–Sc": 2.85, "Sc–Sc": 3.39}, "bulk": {"Al–Al": 2.89, "Al–Sc": 2.89, "Sc–Sc": 4.09}}}, "structure_at_1.89_guests_per_nm2": {"guest's_place_among_the_atoms_between_counted_from_0": 26, "repeat_in_the_plane_A": [[4.0866, 0.0, 0.0], [0.0, 12.923, 0.0]], "lower_crystal": {"fills_the_heights_below_A": 4.195, "vectors_A": [[4.0866, 0.0, 0.0], [0.0, 12.923, 0.0], [0.0, -3.8769, 1.2923]], "atoms_A": [["Sc", 3.065, 8.658, 7.103], ["Al", 5.108, 6.72, 7.749], ["Al", 5.108, 9.304, 9.041], ["Al", 3.065, 7.366, 9.687]]}, "atoms_between_A": [["Al", 3.065, 9.949, 4.523], ["Sc", 3.065, 3.497, 4.522], ["Al", 1.022, 8.013, 5.177], ["Al", 1.022, 1.557, 5.164], ["Al", 3.065, 6.08, 5.822], ["Sc", 3.065, 12.544, 5.81], ["Al", 1.022, 4.153, 6.465], ["Al", 1.022, 10.596, 6.454], ["Al", 3.065, 2.213, 7.097], ["Sc", 3.065, 8.651, 7.137], ["Al", 1.022, 0.268, 7.731], ["Al", 1.022, 6.723, 7.767], ["Al", 3.065, 11.246, 8.376], ["Sc", 3.065, 4.797, 8.422], ["Al", 1.022, 2.854, 9.046], ["Al", 1.022, 9.292, 9.064], ["Sc", 3.065, 0.904, 9.664], ["Al", 3.065, 7.348, 9.787], ["Al", 1.022, 11.905, 10.294], ["Al", 1.022, 5.455, 10.371], ["Sc", 3.065, 9.973, 10.918], ["Al", 3.065, 3.437, 10.947], ["Al", 1.022, 1.55, 11.611], ["Al", 1.022, 8.057, 11.767], ["Al", 3.065, 12.511, 12.311], ["Sc", 3.065, 5.921, 12.435], ["Si", 1.022, 4.004, 12.62], ["Al", 1.022, 10.71, 12.779], ["Sc", 3.065, 2.333, 13.71], ["Al", 1.022, 0.264, 13.993], ["Sc", 3.065, 9.025, 14.134], ["Al", 1.022, 6.917, 14.194], ["Al", 1.022, 4.313, 15.074], ["Al", 1.022, 10.828, 15.419], ["Al", 3.065, 6.312, 15.728], ["Al", 3.065, 12.722, 15.763], ["Al", 1.022, 8.284, 16.412], ["Sc", 1.022, 1.729, 16.465], ["Al", 3.065, 3.676, 16.909], ["Al", 3.065, 10.067, 17.044], ["Sc", 1.022, 5.616, 17.714], ["Al", 1.022, 12.073, 17.796], ["Al", 3.065, 1.081, 18.37], ["Al", 3.065, 7.547, 18.378], ["Al", 1.022, 3.035, 18.996], ["Sc", 1.022, 9.467, 19.066], ["Al", 3.065, 4.962, 19.65], ["Al", 3.065, 11.429, 19.677], ["Sc", 1.022, 0.446, 20.316], ["Al", 1.022, 6.891, 20.324], ["Al", 3.065, 2.383, 20.957], ["Al", 3.065, 8.831, 20.986], ["Sc", 1.022, 4.312, 21.603], ["Al", 1.022, 10.785, 21.634], ["Al", 3.065, 12.721, 22.272], ["Al", 3.065, 6.248, 22.252], ["Al", 1.022, 1.736, 22.912], ["Sc", 1.022, 8.194, 22.918], ["Al", 3.065, 3.669, 23.555], ["Al", 3.065, 10.134, 23.568], ["Al", 1.022, 5.601, 24.202], ["Sc", 1.022, 12.073, 24.216], ["Al", 3.065, 7.539, 24.853], ["Al", 3.065, 1.087, 24.85]], "upper_crystal": {"fills_the_heights_above_A": 25.184, "vectors_A": [[-4.0866, 0.0, 0.0], [0.0, -12.923, 0.0], [0.0, 3.8769, 1.2923]], "atoms_A": [["Sc", 1.022, 9.482, 19.045], ["Al", -1.021, 11.42, 19.691], ["Al", -1.021, 8.835, 20.984], ["Al", 1.022, 10.774, 21.63]]}}, "run_times": ["r²SCAN relaxation between two leads, in our DFT code (108 atoms): 12 s on one H200.", "r²SCAN relaxation of a bicrystal and its third vector, in our DFT code, 4 runs (88 to 176 atoms): 22 to 227 s each on 32 vCPUs (AMD EPYC, AMD EPYC 9755).", "r²SCAN relaxation between two leads, in our DFT code, 2 runs (108 to 216 atoms): 105 to 307 s each on 32 vCPUs (AMD EPYC 9755, Intel Xeon).", "r²SCAN transmission in our DFT code (312 atoms): 259 s on one H100.", "PBEsol transmission in our DFT code (312 atoms): 227 s on one H100.", "LAK transmission in our DFT code, 2 runs (156 to 312 atoms): 126 to 467 s each on one H100.", "r²SCAN transmission in our DFT code, 2 runs (156 atoms): 1,113 to 2,053 s each on 32 vCPUs (AMD EPYC 9755).", "PBEsol transmission in our DFT code, 2 runs (156 atoms): 1,074 to 1,644 s each on 32 vCPUs (AMD EPYC 9755).", "LAK transmission in our DFT code (156 atoms): 2,783 s on 32 vCPUs (AMD EPYC 9755)."]}